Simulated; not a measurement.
{"material": "amorphous Y₀.₉Ba₀.₁O₀.₈₈N₀.₃₈ on 4H-SiC", "family": "amorphous insulators on GaN and silicon carbide", "design": {"channel": "4H-SiC", "host": "Y", "guest": "Ba", "share": 0.1, "nitrogen": 0.3}, "what": "band alignment of amorphous Y₀.₉Ba₀.₁O₀.₈₈N₀.₃₈ on 4H-SiC(0001)", "method": "The line-up is the mean of 10 stacks in r²SCAN, and the insulator's edges are the median of 6 vibrating cells in dielectric-dependent PBE0. All were quenched with the learned potential PET-MAD. The channel's edges are HSE06's, with spin–orbit coupling. The code is our DFT code, but for the channel's lattice and spin–orbit shift and the permittivity, which are VASP's. The interfaces are abrupt, with no interlayer. A stack has a gap if r²SCAN gives it over 0.3 eV at its one k-point. The others are averaged in, and the barriers are unsound if they are the majority. The optical permittivity is from r²SCAN in VASP.", "check_against_measurements": {"summary": "Barriers for holes were compared with 18 photoemission values from three groups, mostly of simple oxides on GaN. A change of insulator within one group's values was 0.63 eV off, against 1.03 eV for predicting no change, but among the metal oxides alone it was hardly better than predicting no change. Barriers for electrons failed the same check (1.6 eV off, no better than no change), and oxynitrides, the interface's own dipole and the other properties are unchecked.", "properties": {"barrier for holes": {"bar": "missed, with an error in a change of 0.63 eV, where 0.5 was allowed and predicting no change gives 1.03", "least_change_taken_as_resolved": "0.65 eV"}}, "failed": {"barrier for electrons": "an error in a change of 1.63 eV, against a bar of 0.50 and 1.60 for predicting no change"}}, "known_limit": "Against 12 measured cases on GaN and SiC, ten of this method's conduction edges were within about 0.8 eV, as often high as low. MgO's was about 3 eV too low, and that of an oxide of Al and Ti 1.5 eV too high. So a change in the barrier for electrons between insulators was no better than predicting none.", "caveats": ["By our own rule, a cell is partly crystallised if its cations' strongest Bragg peak is over half a perfect crystal's. Glassy ones have 0.15 to 0.4 of it, and some lie between.", "The hybrid's gaps of these glasses can miss those of real films by about 2 eV either way. Silica's is 9.9 eV against a measured 8.9 (Afanas'ev and Stesmans, 2000), and MgO's barriers on GaN are 2.3 eV for holes and 0.1 for electrons, against a measured 1.2 and 2.8 (Supardan and colleagues, 2019)."], "percent_of_stacks_with_a_gap": 90.0, "channel_gap_ev": 3.137, "values": {"electron_barrier_ev": -0.106, "hole_barrier_ev": 0.25, "insulator_gap_ev": 3.281, "density_g_cm3": 4.927, "optical_permittivity": 4.61}, "standard_errors_of_sampling": {"electron_barrier_ev": 0.129, "hole_barrier_ev": 0.132, "insulator_gap_ev": 0.082, "density_g_cm3": 0.031, "optical_permittivity": 0.034}, "partly_crystallised_but_counted_with_the_rest": {"stacks": "1 of 10", "cells_of_the_glass": "2 of 6"}, "definitions": "The barrier for holes is the channel's valence edge less the insulator's, and that for electrons is the insulator's conduction edge less the channel's. By our own rule, the glass's valence edge passes over one filled level for every 20 anions, which in oxides usually puts it 0.2 to 0.7 eV under the highest, and with nitrogen can put it further. Its conduction edge passes over up to as many empty levels that are spread over fewer than ten atoms.", "run_times": ["r²SCAN and HSE06 on the channel's crystal in our DFT code (8 atoms): 8 s on 16 vCPUs (Intel Xeon).", "melt, quench and vibrations of the glass with PET-MAD, 6 runs (95 atoms): 1,843 to 1,919 s each on 4 vCPUs (AMD EPYC).", "r²SCAN relaxation of the glass in our DFT code, 6 runs (95 atoms): 314 to 1,326 s each on 16 vCPUs (Intel Xeon).", "levels of the glass in our DFT code, once with HSE06 and twice with dielectric-dependent PBE0, 6 runs (95 atoms): 331 to 660 s each on 16 vCPUs (Intel Xeon).", "melt and quench of the insulator on the channel with PET-MAD, 10 runs (269 atoms): 555 to 1,448 s each on 16 vCPUs (AMD EPYC, Intel Xeon).", "r²SCAN relaxation of the stack in our DFT code, 10 runs (365 atoms): 261 to 957 s each on 16 vCPUs (Intel Xeon)."]}